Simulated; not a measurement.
{"formula": "C10H8N4I4", "space_group": "P-1", "property": "band gap", "method": {"name": "HSE06, without phonons or spin–orbit coupling, but for the values that name the coupling", "program": "dft", "known_error": ""}, "notes": ["The change that spin–orbit coupling makes to the gap is from HSE06 made self-consistent with it.", "Coordinates of k are in the reciprocal axes of the conventional cell."], "values": {"band_gap_eV": 1.99, "gap_type": "direct", "valence_top_at": "zone-boundary point k = (0, 0, 0.5)", "conduction_bottom_at": "zone-boundary point k = (0, 0, 0.5)", "least_direct_gap_eV": 1.99, "band_gap_with_spin_orbit_eV": 1.77, "least_direct_gap_with_spin_orbit_eV": 1.77}, "structure": {"cell": {"a": 6.541, "b": 7.204, "c": 8.904, "alpha": 68.2, "beta": 84.04, "gamma": 81.78}, "sites": [["C", "2i", 0.0528, 0.3072, 0.2327], ["C", "2i", 0.0854, 0.6994, 0.5144], ["C", "2i", 0.0932, 0.192, 0.5584], ["C", "2i", 0.2354, 0.1978, 0.2957], ["C", "2i", 0.2556, 0.1398, 0.4622], ["H", "2i", 0.0272, 0.3554, 0.105], ["H", "2i", 0.1071, 0.148, 0.6875], ["H", "2i", 0.2172, 0.6556, 0.4453], ["H", "2i", 0.3593, 0.1593, 0.2182], ["N", "2i", 0.1025, 0.6431, 0.6737], ["N", "2i", 0.4341, 0.0327, 0.5433], ["I", "2i", 0.2472, 0.8284, 0.0569], ["I", "2i", 0.4012, 0.429, 0.7964]], "relaxed_in": "r²SCAN+rVV10", "starting_structure": "a measured one from the Crystallography Open Database"}, "ground_state": {"method": "r²SCAN+rVV10", "program": "dft", "energy_above_hull_meV_per_atom": 314, "band_gap_eV": 1.22, "band_gap_with_spin_orbit_eV": 1.03, "magnetic_order": "none"}, "notes_on_the_results": {"notes": ["The remaining notes are on the crystal's structure and ground state.", "Its volume ends 6% smaller than in the measured structure from which it began. The calculation leaves out thermal and zero-point expansion."]}, "run_times": {"this_property": ["HSE06 single point with band energies (26 atoms, 45 k-points, bands at 7 k-points): 37 s on 32 vCPUs (Intel Xeon).", "HSE06 single point (26 atoms, 12 k-points): 15 s on 16 vCPUs (Intel Xeon).", "HSE06+SOC single point (26 atoms, 12 k-points): 2.2 min on 16 vCPUs (Intel Xeon).", "Together these used 59 vCPU-minutes."]}}